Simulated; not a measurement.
{"formula": "Na3PuBr7", "space_group": "Cm", "property": "relaxed structure and formation energy", "method": {"name": "r²SCAN+rVV10", "program": "dft", "known_error": "On compounds of Pa to Cm in our tests, with or without rVV10, it missed over 50 measured formation enthalpies by 0.07 to 0.08 eV per atom and 147 volumes by 2.2% on average."}, "notes": ["The values with spin–orbit coupling rest on a further run, with no atom moved and the spins started along c. All the others leave it out. With Pa to Cm we haven't tested the coupling's effect on the formation energy against measurement, and it can differ much between functionals and between programs.", "The hull is built from a list of measured and predicted phases of these elements, in the same method. Most of those were relaxed by a learned potential and then loosely by DFT, which in a few left the potential's cell as it was.", "In our tests the cohesive energies of Th to Cm missed by up to 1 eV per atom.", "The density takes Pu's mass number as 244.", "A label such as Na1 counts that element's sites, in the structure's order.", "The formation energy is relative to bcc Na, distorted δ-Pu (not its usual form, antiferromagnetic in r²SCAN+rVV10, unlike the real metal) and solid Br₂.", "Our list of phases has no other structure of this formula, so none was compared.", "A partly filled 5f shell has several states in r²SCAN, and a calculation can end in one that is up to 0.1 eV per atom above the lowest, with another gap and another ranking of the magnetic orders.", "The moments on plutonium are the spins alone, without the orbital moment, which opposes the spin and is usually as large or larger. The real moments on plutonium, and their order, may be quite different, or they may vanish.", "Plutonium has no stable isotope, so this crystal is radioactive.", "r²SCAN+rVV10 can choose the wrong magnetic order, or give one to a crystal that really has none."], "caution": "Some of these results are doubtful; see the notes after them.", "values": {"formation_energy_eV_per_atom": -1.63, "energy_above_hull_meV_per_atom": 71, "cohesive_energy_eV_per_atom": 3.22, "band_gap_eV": 0.59, "gap_is_direct": false, "least_direct_gap_eV": 0.67, "density_g_per_cm3": 4.14, "volume_Å3_per_atom": 31.81, "magnetic_order": "ferromagnetic", "kind_of_order_is_decided_in_this_method": false, "net_moment_μB_per_formula_unit": 4.0, "formation_energy_with_spin_orbit_eV_per_atom": -1.64, "band_gap_with_spin_orbit_eV": 0.74, "dimensions_of_bonding": 3, "is_polar": true, "nearest_neighbours_Å": {"Pu–Br": 2.74, "Na–Br": 2.78}, "neighbours": {"Na1": "4 Br (1 at 2.80, 1 at 2.99 and 2 at 3.29 Å) [NaBr₄, all to one side, with angles of 70, 86, 94 and 139°]", "Na2": "7 Br at 2.78 to 3.71 Å", "Pu": "6 Br (2 at 2.74, 3 at 2.76 and 1 at 2.78 Å) [PuBr₆ octahedron, angles 87 to 95°]", "Br1": "3 Na (2 at 2.78 and 1 at 2.80 Å)", "Br2": "1 Pu at 2.76 Å and 2 Na at 3.00 Å", "Br3": "1 Pu at 2.78 Å and 3 Na (1 at 2.99 and 2 at 3.07 Å)", "Br4": "1 Pu at 2.74 Å and 2 Na at 2.93 and 3.36 Å", "Br5": "1 Pu at 2.76 Å and 3 Na (1 at 2.92, 1 at 3.29 and 1 at 3.71 Å)"}, "lowest_mixture_of_other_formulas": [{"formula": "Na2PuBr6", "space_group": "Pnnm", "share_of_atoms": 0.818, "formation_energy_eV_per_atom": -1.68, "structure_is_from": "Alexandria"}, {"formula": "NaBr", "space_group": "Fm-3m", "share_of_atoms": 0.182, "formation_energy_eV_per_atom": -1.8, "structure_is_from": "the Materials Project"}], "energy_above_that_mixture_meV_per_atom": 71}, "structure": {"cell": {"a": 10.082, "b": 10.232, "c": 7.052, "beta": 105.86}, "sites": [["Na", "2a", 0, 0, 0], ["Na", "4b", 0.0353, 0.2696, 0.5899], ["Pu", "2a", 0.5484, 0, 0.1081], ["Br", "2a", 0.056, 0, 0.6323], ["Br", "2a", 0.3871, 0, 0.3674], ["Br", "2a", 0.6944, 0, 0.8251], ["Br", "4b", 0.2141, 0.3121, 0.3309], ["Br", "4b", 0.3907, 0.1989, 0.894]], "relaxed_in": "r²SCAN+rVV10", "before_relaxation": {"source": "a calculated one from the Alexandria database", "space_group": "Cm", "cell": {"a": 12.23, "b": 9.907, "c": 7.4, "beta": 109.05}, "sites": [["Na", "2a", 0, 0, 0], ["Na", "4b", 0.1071, 0.2796, 0.6785], ["Pu", "2a", 0.6089, 0, 0.1911], ["Br", "2a", 0.0965, 0, 0.7074], ["Br", "2a", 0.4715, 0, 0.4249], ["Br", "2a", 0.7442, 0, 0.9432], ["Br", "4b", 0.2443, 0.3022, 0.4113], ["Br", "4b", 0.4701, 0.1972, 0.959]]}}, "notes_on_the_results": {"notes": ["DFT reaches this structure both by itself and after a learned potential has taken the relaxation's first steps. No distortion of lower symmetry was looked for, except any that an order of spins or orbitals brings, so the crystal may be unstable against one.", "The crystal's relaxation moved far from the starting structure.", "Through its 4 Br, Na1 shares edges with 4 Na, and corners with 3 Pu. Through its 7 Br, Na2 shares edges with 5 Na and 2 Pu, and corners with 1 Na and 2 Pu. Through its 6 Br, Pu shares edges with 4 Na, and corners with 7 Na.", "The magnetic order is undecided, since the lowest states are too close to rank with confidence. The spins lie 7.1 Å or more apart and hardly couple, so they would be paramagnetic at all but the lowest temperatures.", "The gap depends on the order: in r²SCAN+rVV10 and on the same k-points, another state, with opposed spins and no net moment, has a gap that is 0.06 eV wider.", "The band gap is indirect, from Γ to the zone-boundary point k = (0, 0, 0.5). Both edges of the gap belong to the majority spin. The least direct gap within one spin lies at a point near k = (0.43, 0.21, −0.49). r²SCAN puts the filled 5f levels of plutonium too high and the empty ones too low, so the real gap may be much wider than r²SCAN's, as it was by 1.5 to 2 eV in our tests of three dioxides. Here k is in the reciprocal axes of the conventional cell."]}, "run_times": {"relaxation_and_ground_state": ["The learned potential PET-OMat, first guess at the structure, which DFT may not use (11 atoms): 12 s on 4 vCPUs (Intel Xeon).", "r²SCAN+rVV10 single point, 2 runs (11 atoms, spin-polarised): 3.4 min (24 k-points) and 3.9 min (30 k-points) on 4 vCPUs (Intel Xeon).", "r²SCAN+rVV10 single point, 18 runs (spin-polarised): from 19 s (11 atoms, 60 k-points, light settings) to 8.0 min (22 atoms, 64 k-points) on 16 vCPUs, summing to 31 min.", "r²SCAN+rVV10 relaxation, 4 runs (11 atoms, spin-polarised): from 88 s (36 k-points, 2 steps) to 14 min (48 k-points, 21 steps) on 16 vCPUs (Intel Xeon), summing to 25 min.", "r²SCAN+rVV10 single point with band energies, 3 runs (11 atoms, spin-polarised): from 69 s (40 k-points, bands at 13 k-points) to 2.3 min (128 k-points, bands at 33 k-points) on 16 vCPUs (Intel Xeon), summing to 5.5 min.", "r²SCAN+rVV10+SOC single point with band energies, 2 runs (11 atoms, 40 k-points): 2.0 min (bands at 13 k-points) and 11 min (with a search for the band edges over many further k-points) on 16 vCPUs (Intel Xeon).", "Together these used 20 vCPU-hours."]}}